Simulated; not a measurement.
{"series": "The residual resistivity of NiAl (CsCl type) with H between the sites", "what_changes": "their number", "about": "These values are gathered from the members' own records, and the series may have further members that aren't given here. A pair of members is compared in the methods that have both. The methods disagree on it if two put it in opposite orders, each by more than any stated margin, and it's otherwise too close to tell if one is within that margin. Signs are counted likewise. A percentage is null where the mean size is within the margin. Agreement between methods doesn't show that they're right.", "quantities": [{"quantity": "the residual resistivity, in µΩ·cm", "methods_and_checks": ["The Kubo–Greenwood formula on plane-wave DFT in VASP, with our own extrapolation from an added scattering rate η to none, in three random supercells of about 200 sites, with their atoms at rest after relaxations by a learned potential and then PBEsol. That potential alone chose the place between the sites. The cells' scatter leaves a value unsure by several per cent or more, in all the methods alike, so close members' order is unsure. We didn't calculate whether a crystal would hold so much disorder. We compared about 680 of our results with about 3 defects for each 100 sites, in PBEsol, with the dilute limit by another method and program, which they needn't match exactly. In hosts with ample carriers, about 530 defects with no spin gave a median of 0.99 times that limit, with four fifths between 0.78 and 1.22 times, and all between 0.3 and 2.5. Another 70 weak scatterers, whose limit is under 5 µΩ·cm, gave 0.8 to 2.3 times, and 34 that were run with spin 0.2 to 1.9. In semimetals and other hosts with few carriers, 46 gave 0.1 to 3.3 times. That leaves out the cases that we call unresolved and ten whose guests lay in another place, and no larger amount was compared. The functionals share these errors, so their spread is no bound on them. This method narrowly passed its lab check on crystals. r²SCAN (or PBEsol, for three with moments) was off by a factor of 1.32 on average, where our limit for passing is 1.35, against the measured residual resistivities of 21 crystals with 2 to 26% of vacancies or solutes. It gave 0.6 to 1.3 times the measured value, but 3.5 times for one nitride whose perfect crystal is unstable. It put in the right order all ten pairs that differ only in amount, and whose measured values differ by over 20%. None had interstitials or exchanged atoms, and none was of NiAl, TiN, Ru, Mo, Rh or Ir."], "members": [{"member": "2.8 for each 100 of all its sites", "r²SCAN": 4.4, "PBEsol": 4.3, "LDA": 4.3}, {"member": "6.1 for each 100 of all its sites", "r²SCAN": 8.2, "PBEsol": 8.0, "LDA": 7.9}, {"member": "11.8 for each 100 of all its sites", "r²SCAN": 15.7, "PBEsol": 15.3, "LDA": 15.0}], "agreement": {"margin": 2.0, "all methods": {"on_each_member's_sign": {"agree": 3, "disagree": 0}, "on_each_pair's_order": {"agree": 3, "disagree": 0}}, "PBEsol against r²SCAN": {"on_each_member's_sign": {"agree": 3, "disagree": 0}, "on_each_pair's_order": {"agree": 3, "disagree": 0}, "mean_difference": -0.233, "mean_absolute_difference_as_percent_of_the_mean_size": 2.5, "mean_absolute_difference_in_changes_between_members_as_percent_of_their_mean_size": 2.7}, "LDA against r²SCAN": {"on_each_member's_sign": {"agree": 3, "disagree": 0}, "on_each_pair's_order": {"agree": 3, "disagree": 0}, "mean_difference": -0.367, "mean_absolute_difference_as_percent_of_the_mean_size": 3.9, "mean_absolute_difference_in_changes_between_members_as_percent_of_their_mean_size": 5.3}}}]}